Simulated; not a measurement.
{"material": "amorphous Ge₂₀Te₄₉Se₃₁", "family": "selector and phase-change alloys", "design": {"base": "Te", "second": "Ge", "second_percent": 20, "third": "Se", "third_percent": 31, "fourth": null, "fourth_percent": 0}, "nominal_atomic_percent": {"Ge": 20.0, "Se": 31.0, "Te": 49.0}, "method": "One cell of this glass, which learned potentials quenched from the melt and DFT then relaxed. One cell's values scatter about the glass's. The melts were cooled under a load, which was chosen to bring six trial glasses near their measured densities. So fast a quench leaves more disorder than a real glass has, and the composition may really crystallise or unmix. VASP then calculated the cells in r²SCAN+rVV10 at one k-point, without spin. A cell counts as relaxed if no force is over 0.15 eV/Å. A learned potential proposes how the ions follow a strain or a field, and directions in which it slides are pinned. That can leave one cell's modulus a fifth too high. The moduli are Voigt's averages, an upper bound. Neighbours are counted within 0.4 Å of the sum of their covalent radii but not across four-membered rings, and their means are over the atoms. The mean bond length averages each kind of bond's median. The formation energy is from the elements' crystals and molecules, whose runs had their own cutoff and k-meshes, with no correction. The electrons' responses are plain r²SCAN's. The spectrum is of independent electrons on a finer mesh, with the empty bands raised by HSE06's shift. Tauc's line is fitted where α is 100,000 to 400,000 per cm. The index is at 1550 nm, from that spectrum alone. The index leaves out the defects' absorption, below the Tauc gap or under 0.25 eV in r²SCAN. A nearly gapless cell's index can be a fifth from the others'.", "check_against_measurements": {"summary": "Against measurements on chalcogenide films and glasses, this method's mean error, and its root-mean-square error in a change, were: density 3% low and 4% (32 cases, and 1 with no value); Young's modulus 14% low and 20% (32 cases); index 7% high and 11% (18 cases); dielectric constant κ 4% high and 24% (8 cases, and 2 with no value); Tauc gap 22% low and 29% (27 cases). Over amorphous materials of all sorts, they were 1% high and 2% for 50 bond lengths, and 1% high and 13% for 53 coordination numbers. Between like materials the Tauc gap did no better than predicting no change. There were too few cases to judge dielectric constant κ. No formation energy or thermal conductivity was compared.", "properties": {"density": {"bar": "met", "least_change_taken_as_resolved": "10%"}, "Young's modulus": {"bar": "missed, with an error in a change of 20%, against a bar of 13% and 44% for predicting no change", "least_change_taken_as_resolved": "22%"}, "refractive index": {"bar": "missed, with an error in a change of 11%, against a bar of 3.5% and 22% for predicting no change", "least_change_taken_as_resolved": "13%"}, "mean bond length": {"bar": "missed, with an error in a change of 2.7% among films, against a bar of 2% and 22% for predicting no change", "least_change_taken_as_resolved": "4%"}, "mean coordination number": {"bar": "missed, with an error in a change of 13% (15% among films), against a bar of 10% and 69% for predicting no change", "least_change_taken_as_resolved": "17%"}}, "failed": {"Tauc gap, between like materials": "an error in a change of 29%, against a bar of 9% and 24% for predicting no change"}}, "atoms_in_the_cell": {"Ge": 20, "Se": 31, "Te": 49}, "density_g_per_cm3": 5.045, "youngs_modulus_gpa": 15.381, "mean_coordination": 2.46, "mean_bond_length_angstrom": 2.575, "formation_energy_ev_per_atom": -0.034, "static_dielectric_constant": 18.573, "refractive_index": 3.616, "tauc_gap_ev": 0.72, "bulk_modulus_gpa": 15.544, "shear_modulus_gpa": 5.76, "electronic_dielectric_constant": 11.519, "hse06_gap_between_levels_at_gamma_ev": 0.935, "failures": [], "structure_from_the_learned_potential": {"cubic_cell_side_angstrom": 14.916, "positions_angstrom": {"Ge": [[1.595, 9.961, 10.603], [1.095, 6.886, 6.76], [9.979, 10.544, 12.185], [12.725, 7.738, 1.421], [5.059, 0.34, 9.309], [2.423, 13.891, 8.24], [0.719, 10.546, 6.913], [8.127, 2.194, 8.28], [9.536, 11.382, 7.57], [12.267, 9.314, 6.416], [7.129, 12.164, 4.886], [2.61, 11.137, 13.846], [6.796, 1.003, 5.021], [3.702, 7.292, 9.349], [11.24, 5.71, 14.352], [12.692, 6.61, 4.767], [3.252, 7.829, 12.898], [10.264, 4.464, 6.481], [8.937, 14.604, 2.538], [12.848, 2.342, 14.551]], "Se": [[1.539, 6.285, 9.009], [14.317, 7.108, 3.149], [1.044, 8.193, 12.068], [3.547, 12.929, 0.125], [12.254, 9.882, 12.227], [4.102, 13.127, 9.774], [9.259, 0.258, 0.259], [12.114, 4.341, 4.956], [4.461, 6.397, 11.42], [4.482, 9.848, 13.125], [1.427, 11.932, 11.93], [2.844, 6.867, 0.042], [10.974, 8.247, 4.721], [10.728, 3.359, 14.281], [9.109, 10.866, 5.265], [6.397, 2.668, 6.69], [10.648, 5.749, 8.451], [2.07, 8.838, 5.899], [3.636, 9.678, 9.379], [8.584, 1.788, 3.673], [13.469, 6.569, 14.382], [13.572, 7.253, 6.991], [13.673, 11.021, 5.615], [3.897, 0.578, 7.184], [10.94, 9.596, 8.338], [7.994, 3.937, 9.868], [14.705, 10.254, 9.074], [10.235, 2.166, 7.153], [1.29, 5.158, 5.194], [2.048, 12.43, 6.372], [7.368, 14.012, 6.343]], "Te": [[12.329, 7.596, 11.031], [12.853, 4.64, 9.133], [9.872, 13.101, 11.667], [7.331, 10.989, 9.008], [7.08, 4.764, 13.33], [10.896, 13.486, 3.859], [5.172, 9.386, 1.578], [12.507, 0.797, 3.235], [7.345, 2.298, 11.845], [1.153, 9.863, 0.747], [2.552, 4.282, 14.202], [8.361, 9.07, 10.699], [7.516, 3.7, 0.961], [12.278, 14.663, 14.899], [3.827, 14.644, 13.058], [12.411, 2.255, 10.527], [10.067, 6.426, 12.098], [7.546, 7.303, 7.139], [5.75, 5.427, 2.176], [4.767, 0.808, 3.358], [12.271, 13.051, 10.005], [1.604, 2.512, 9.658], [13.622, 0.88, 5.853], [6.91, 12.941, 2.415], [13.681, 3.539, 1.804], [12.697, 10.367, 1.109], [10.375, 6.68, 1.692], [0.076, 14.049, 0.244], [8.581, 10.041, 14.344], [4.27, 2.271, 10.951], [5.053, 10.716, 5.509], [5.013, 6.096, 7.482], [6.678, 0.07, 14.214], [1.555, 3.776, 1.818], [2.66, 1.445, 0.022], [14.369, 2.713, 12.447], [6.046, 8.604, 4.12], [10.058, 10.963, 1.562], [8.295, 5.572, 5.146], [2.454, 3.127, 6.561], [6.896, 7.535, 0.564], [6.93, 12.921, 12.383], [1.224, 0.94, 4.758], [7.682, 14.884, 9.654], [0.02, 13.524, 2.97], [4.162, 3.389, 4.103], [0.287, 0.101, 9.27], [1.942, 11.352, 2.876], [10.863, 13.663, 7.771]]}}, "structure_relaxed_by_dft": {"cubic_cell_side_angstrom": 14.95, "positions_angstrom": {"Ge": [[1.539, 9.931, 10.692], [1.099, 7.075, 6.742], [9.911, 10.642, 12.143], [12.842, 7.751, 1.411], [4.981, 0.402, 9.441], [2.328, 14.011, 8.488], [0.724, 10.732, 6.984], [8.002, 2.232, 8.225], [9.579, 11.369, 7.489], [12.359, 9.383, 6.376], [7.106, 12.134, 4.844], [2.578, 11.045, 14.005], [6.728, 0.96, 4.958], [3.658, 7.276, 9.452], [11.313, 5.692, 14.394], [12.721, 6.606, 4.756], [2.948, 7.644, 13.001], [10.31, 4.453, 6.627], [8.938, 14.567, 2.509], [13.1, 2.422, 14.649]], "Se": [[1.506, 6.322, 8.954], [14.38, 6.946, 3.129], [0.829, 8.122, 12.024], [3.786, 12.798, 0.045], [12.163, 9.943, 12.42], [4.051, 13.224, 9.998], [9.283, 0.076, 0.207], [12.105, 4.344, 5.012], [4.226, 6.242, 11.531], [4.291, 9.624, 13.182], [1.332, 11.853, 12.105], [2.333, 6.679, 0.049], [11.111, 8.346, 4.608], [10.887, 3.32, 14.361], [9.077, 10.814, 5.212], [6.314, 2.666, 6.594], [10.768, 5.648, 8.635], [1.986, 9.04, 5.864], [3.594, 9.661, 9.493], [8.67, 1.669, 3.736], [13.556, 6.49, 14.421], [13.571, 7.285, 6.988], [13.722, 11.164, 5.656], [3.755, 0.662, 7.385], [10.943, 9.543, 8.273], [7.678, 3.993, 9.802], [14.728, 10.36, 9.119], [10.174, 2.134, 7.209], [1.573, 5.54, 5.03], [2.151, 12.564, 6.574], [7.135, 13.967, 6.354]], "Te": [[12.279, 7.768, 11.069], [12.985, 4.518, 9.212], [9.892, 13.207, 11.638], [7.426, 11.141, 9.015], [7.43, 4.849, 13.399], [10.911, 13.456, 3.846], [5.215, 9.066, 1.26], [12.474, 0.805, 3.124], [7.486, 2.337, 11.843], [1.527, 9.751, 1.19], [2.301, 3.836, 14.353], [8.382, 9.119, 10.616], [8.044, 3.753, 0.93], [12.447, 14.752, 14.785], [3.741, 14.706, 13.174], [12.529, 2.276, 10.755], [10.102, 6.457, 12.156], [7.534, 7.402, 7.232], [5.439, 4.722, 1.261], [4.806, 0.91, 3.127], [12.266, 13.076, 9.957], [1.682, 2.553, 9.877], [13.596, 0.857, 5.756], [6.878, 12.956, 2.403], [13.679, 3.522, 1.994], [13.178, 10.351, 1.093], [10.449, 6.764, 1.667], [14.842, 13.543, 0.25], [8.604, 10.569, 14.493], [4.153, 2.254, 11.227], [5.103, 10.532, 5.267], [4.947, 6.292, 7.455], [6.751, 0.096, 14.248], [1.528, 3.557, 2.121], [2.589, 1.167, 0.387], [14.641, 3.071, 12.638], [6.134, 8.443, 3.851], [10.559, 11.15, 1.519], [8.386, 5.659, 5.32], [2.139, 3.432, 6.452], [7.303, 8.051, 14.78], [6.92, 12.979, 12.379], [1.229, 1.341, 4.832], [7.619, 0.048, 9.669], [14.907, 13.572, 3.076], [4.579, 3.652, 3.641], [0.186, 0.198, 9.574], [2.089, 11.723, 3.041], [10.846, 13.668, 7.711]]}}, "run_times": ["melt and quench on a learned NEP in LAMMPS, and an anneal on PET-MAD-S 1.6, 6 runs (100 atoms): 1,038 to 1,452 s each on 4 vCPUs (AMD EPYC).", "r²SCAN+rVV10 relaxation in VASP, 6 runs (100 atoms): 793 to 1,789 s each on 16 vCPUs (AMD EPYC, Intel Xeon).", "r²SCAN response to a field in VASP, 4 runs (100 atoms): 2,061 to 7,179 s each on 16 vCPUs (AMD EPYC, Intel Xeon).", "r²SCAN+rVV10 elastic constants in VASP, 6 runs (100 atoms): 898 to 1,636 s each on 16 vCPUs (AMD EPYC, Intel Xeon).", "HSE06 levels in VASP, 4 runs (100 atoms): 218 to 324 s each on 16 vCPUs (AMD EPYC).", "r²SCAN optical spectrum in VASP, 4 runs (100 atoms): 491 to 1,853 s each on 16 vCPUs (AMD EPYC).", "r²SCAN+rVV10 force constants in VASP, 3 runs (100 atoms): 580 to 1,165 s each on 16 vCPUs (AMD EPYC, Intel Xeon)."]}